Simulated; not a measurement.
{"formula": "Ba2Cu(BO3)2", "space_group": "C2/m", "property": "magnetic ground state among collinear orders", "method": {"name": "r²SCAN", "program": "dft", "known_error": "On insulators without a U in our tests, it told rightly whether a magnet has a net moment or is an antiferromagnet in 124 of 135, missed measured ordered moments by 0.4 μB on average, and gave an order to 9 of 22 that really have none. Its competing phases and elements may have used one too. Put on one zero, their energies agreed within 0.13 meV per atom in nine of ten, but about one magnetic run in fifty ended in another state."}, "notes": ["The moments are spins alone, and a site's is that within a sphere whose radius is about 0.4 of its atom's shortest bond.", "A label such as O2 counts that element's sites, in the structure's order."], "caution": "Some of these results are doubtful; see the notes after them.", "structure": {"cell": {"a": 10.695, "b": 5.044, "c": 6.171, "beta": 115.59}, "sites": [["Ba", "4i", 0.1945, 0, 0.6961], ["Cu", "2a", 0, 0, 0], ["B", "4i", 0.4816, 0, 0.2233], ["O", "4i", 0.3447, 0, 0.1709], ["O", "8j", 0.0561, 0.2644, 0.255]], "relaxed_in": "r²SCAN", "starting_structure": "a calculated one from the Alexandria database"}, "values": {"magnetic_order": "antiferromagnetic", "kind_of_order_is_decided_in_this_method": true, "net_moment_μB_per_formula_unit": 0.0, "site_moments_μB": {"Cu": [0.63, -0.63], "O2": [0.05, -0.05]}, "list_of_orders": [{"order": "the ground state's order (spins opposed in all of the Cu–Cu pairs at 5.05 Å, half at 5.90 Å and all at 6.17 Å)", "energy_meV_per_magnetic_atom": -55}, {"order": "spins opposed in all of the Cu–Cu pairs at 5.05 Å, half at 5.90 Å and none at 6.17 Å", "energy_meV_per_magnetic_atom": -55}, {"order": "parallel spins", "energy_meV_per_magnetic_atom": 0}, {"order": "spins opposed in none of the Cu–Cu pairs at 5.05 Å, none at 5.90 Å and all at 6.17 Å", "energy_meV_per_magnetic_atom": 0.0}]}, "ground_state": {"method": "r²SCAN", "program": "dft", "energy_above_hull_meV_per_atom": 6}, "notes_on_the_results": {"notes": ["By their coarse meshes of k-points, the list's energies can be several meV off.", "The crystal lies 6 meV per atom above another structure of this formula, one from the Materials Project in space group Pnma.", "Spins are opposed in all of the Cu–Cu pairs at 5.04 Å and in half at 5.91 Å. The spins form alternating (1 1 −1) layers, 3.9 Å apart.", "This is the lowest state found from seven collinear starts. The list's distances and energies, per Cu, are from rougher runs with fewer k-points, on the structure relaxed from parallel spins. With the two compared states relaxed and with the full k-points, this state lies 56 meV per Cu below parallel spins. The list leaves out further states, from +0.1 up.", "Without a U, the gap in r²SCAN of a compound with moments on an open d shell can be several times too narrow."]}}